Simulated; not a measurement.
{"formula": "Na3Pb2TaSe6", "space_group": "C2/m", "property": "orbital make-up of the electronic states", "method": {"name": "r²SCAN+rVV10, with Löwdin's projections of the states", "program": "our DFT code", "known_error": "In our tests on 61 crystals, our DFT code and VASP agreed within 0.05 eV on a centre and 1 point on a share nine times in ten, but another choice of orbitals often changes a share by 10 to 60% of itself, and typically moves a centre by 0.1 eV, or by 0.3 for an early metal's d and 0.7 for a metal's p."}, "notes": ["Our DFT code projects the states on free atoms' orbitals, made orthogonal by Löwdin's method, and our own script averages over energy, so counts and shares are approximate.", "A shell's centre is the mean energy of the middle 80% of its filled states, over all its element's atoms, and its marks are the means around their 10% and 90% points. Its count includes its share of the bonds, so a formally empty shell has one too.", "Energies are from the valence-band top, and states are counted down to −17 eV. A shell may have gaps between its marks, so its centre is a mean and needn't be a level. Weight in a distant band can pull a mark far out, and the centre too.", "The shares of the highest filled and the lowest empty state are means over any states that are degenerate with them. Those within 0.3 eV can differ, since a flatter band nearby can outweigh that state.", "The rest of the states lies in shells that aren't named, such as most elements' outer s, or in no orbital, as between the atoms. Most metals' empty p shells aren't projected on, so their neighbours' counts and shares take in part of that weight.", "These states are calculated without spin–orbit coupling, which would split Pb 6p, Se 4p and Ta 5d.", "The remaining notes are on the crystal's structure and ground state.", "With spin–orbit coupling a gap in r²SCAN+rVV10 is usually too narrow, so it needn't be nearer the real one than the gap without."], "caution": "The crystal's structure or ground state is in some doubt; see the notes after the results.", "values": {"filled_shells": {"Pb 6s": {"electrons_per_atom": 1.9, "centre_eV": -7.34, "lower_mark_eV": -9.7, "upper_mark_eV": -1.3}, "Pb 6p": {"electrons_per_atom": 1.6, "centre_eV": null, "lower_mark_eV": null, "upper_mark_eV": -1.6}, "Ta 5d": {"electrons_per_atom": 3.5, "centre_eV": null, "lower_mark_eV": null, "upper_mark_eV": -1.4}, "Se 4p": {"electrons_per_atom": 4.8, "centre_eV": -2.6, "lower_mark_eV": -4.6, "upper_mark_eV": -1.0}}, "shares_within_0.3_eV_of_the_valence_band_top_percent": {"Se 4p": 75, "Pb 6s": 17, "Ta 5d": 4, "Pb 6p": 2, "the rest": 2}, "shares_within_0.3_eV_of_the_conduction_band_bottom_percent": {"Ta 5d": 71, "Se 4p": 15, "Pb 6p": 7, "Pb 6s": 1, "the rest": 6}, "shares_of_the_highest_filled_state_percent": {"Se 4p": 79, "Pb 6s": 19, "the rest": 1}, "shares_of_the_lowest_empty_state_percent": {"Ta 5d": 75, "Se 4p": 10, "Pb 6p": 6, "the rest": 9}}, "structure": {"cell": {"a": 7.258, "b": 12.555, "c": 7.1, "beta": 110.38}, "sites": [["Na", "2a", 0, 0, 0], ["Na", "4g", 0, 0.3239, 0], ["Pb", "4h", 0, 0.1649, 0.5], ["Ta", "2d", 0, 0.5, 0.5], ["Se", "4i", 0.2877, 0, 0.7287], ["Se", "8j", 0.2237, 0.3532, 0.731]], "relaxed_in": "r²SCAN+rVV10", "starting_structure": "a calculated one from the Alexandria database"}, "ground_state": {"method": "r²SCAN+rVV10", "program": "our DFT code", "energy_above_hull_meV_per_atom": 8, "magnetic_order": "none"}, "notes_on_the_results": {"notes": ["Part of Pb 6p lies far down, among the s bands, which pull its lower mark down to −12.9 eV, and can pull its centre too, which comes out at −4.40 eV, so neither is given as a value.", "Part of Ta 5d lies far down, among the s bands, which pull its lower mark down to −8.9 eV, and can pull its centre too, which comes out at −3.44 eV, so neither is given as a value.", "The remaining notes are on the crystal's structure and ground state.", "Spin–orbit coupling narrows the gap in r²SCAN+rVV10 little, if at all. In our tests on such compounds of Pb, Bi or Po, that gap was typically 20 to 30% narrower than HSE06's, which may itself be too wide."]}, "run_times": {"this_property": ["Our DFT code, r²SCAN+rVV10 single point with density of states (12 atoms, 5×5×5 k-mesh, 900-point k-mesh for the density of states): 63 s on 16 vCPUs (Intel Xeon)."]}}